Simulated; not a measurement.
{"material": "amorphous Nb₀.₈Ti₀.₂O₂.₀₆N₀.₂₃ on 4H-SiC", "family": "amorphous insulators on GaN and silicon carbide", "design": {"channel": "4H-SiC", "host": "Nb", "guest": "Ti", "share": 0.2, "nitrogen": 0.1}, "what": "one periodic stack of amorphous Nb₀.₈Ti₀.₂O₂.₀₆N₀.₂₃ and 4H-SiC(0001), with two interfaces", "formula": "Nb24Ti6C120H24N8O72Si120", "method": "Quenched from the melt with the learned potential PET-MAD, and partly relaxed in r²SCAN with the channel's inner planes held. The barriers use this stack's line-up, HSE06 edges for the channel, and dielectric-dependent PBE0 edges for the vibrating glass. The channel is two mirrored halves, whose backs are capped with hydrogen and face each other across a gap.", "check_against_measurements": {"summary": "Barriers for holes were compared with 18 photoemission values from three groups, mostly of simple oxides on GaN. A change of insulator within one group's values was 0.63 eV off, against 1.03 eV for predicting no change, but among the metal oxides alone it was hardly better than predicting no change. Barriers for electrons failed the same check (1.6 eV off, no better than no change), and oxynitrides, the interface's own dipole and the other properties are unchecked.", "properties": {"barrier for holes": {"bar": "missed, with an error in a change of 0.63 eV, where 0.5 was allowed and predicting no change gives 1.03", "least_change_taken_as_resolved": "0.65 eV"}}, "failed": {"barrier for electrons": "an error in a change of 1.63 eV, against a bar of 0.50 and 1.60 for predicting no change"}}, "known_limit": "Against 12 measured cases on GaN and SiC, ten of this method's conduction edges were within about 0.8 eV, as often high as low. MgO's was about 3 eV too low, and that of an oxide of Al and Ti 1.5 eV too high. So a change in the barrier for electrons between insulators was no better than predicting none.", "caveats": ["By our own rule, a cell is partly crystallised if its cations' strongest Bragg peak is over half a perfect crystal's. Glassy ones have 0.15 to 0.4 of it, and some lie between.", "The hybrid's gaps of these glasses can miss those of real films by about 2 eV either way. Silica's is 9.9 eV against a measured 8.9 (Afanas'ev and Stesmans, 2000), and MgO's barriers on GaN are 2.3 eV for holes and 0.1 for electrons, against a measured 1.2 and 2.8 (Supardan and colleagues, 2019)."], "quench_ps": 14.1, "partly_crystallised": false, "strongest_bragg_peak_of_the_cations": 0.231, "barriers_ev": {"electrons": -0.446, "holes": 1.699}, "r2scan_gap_at_one_k_point_ev": 1.831, "largest_force_left_ev_angstrom": 0.324, "structure_from_learned_potential": {"lattice_angstrom": [[9.228, 5.328, 0.0], [-9.228, 5.328, 0.0], [0.0, 0.0, 49.077]], "sites_fractional": [["Si", 0.9989, 0.5012, 0.5585], ["Si", 0.1614, 0.8334, 0.5595], ["Si", 0.9983, 0.9998, 0.5586], ["Si", 0.166, 0.3341, 0.5581], ["Si", 0.3335, 0.6696, 0.5581], ["Si", 0.3355, 0.1739, 0.5579], ["Si", 0.5015, 0.5037, 0.5573], ["Si", 0.6679, 0.8354, 0.5574], ["Si", 0.4992, 0.0022, 0.5593], ["Si", 0.6629, 0.3352, 0.5592], ["Si", 0.8326, 0.6715, 0.5591], ["Si", 0.8356, 0.1661, 0.5594], ["C", 0.1658, 0.6689, 0.5458], ["C", 0.3317, 0.0014, 0.5469], ["C", 0.1649, 0.1671, 0.5459], ["C", 0.3331, 0.5018, 0.5454], ["C", 0.4998, 0.8362, 0.5459], ["C", 0.5013, 0.3374, 0.5444], ["C", 0.6669, 0.6688, 0.5448], ["C", 0.8341, 0.0017, 0.5452], ["C", 0.6677, 0.1688, 0.5471], ["C", 0.8321, 0.502, 0.5469], ["C", 0.9988, 0.8351, 0.5454], ["C", 0.9988, 0.3341, 0.5457], ["Si", 0.1663, 0.6671, 0.5073], ["Si", 0.3328, 0.9999, 0.5077], ["Si", 0.1661, 0.1665, 0.5073], ["Si", 0.3332, 0.5002, 0.507], ["Si", 0.4998, 0.8339, 0.5072], ["Si", 0.5005, 0.3342, 0.5067], ["Si", 0.667, 0.6669, 0.5068], ["Si", 0.8337, 0.0004, 0.507], ["Si", 0.667, 0.1671, 0.5078], ["Si", 0.8329, 0.5003, 0.5077], ["Si", 0.9997, 0.8336, 0.5072], ["Si", 0.9995, 0.3332, 0.5073], ["C", 0.1667, 0.5, 0.4944], ["C", 0.3333, 0.8333, 0.4944], ["C", 0.1667, 1.0, 0.4944], ["C", 0.3333, 0.3333, 0.4944], ["C", 0.5, 0.6667, 0.4944], ["C", 0.5, 0.1667, 0.4944], ["C", 0.6667, 0.5, 0.4944], ["C", 0.8333, 0.8333, 0.4944], ["C", 0.6667, 1.0, 0.4944], ["C", 0.8333, 0.3333, 0.4944], ["C", 0.0, 0.6667, 0.4944], ["C", 0.0, 0.1667, 0.4944], ["Si", 0.1667, 0.5, 0.4558], ["Si", 0.3333, 0.8333, 0.4558], ["Si", 0.1667, 1.0, 0.4558], ["Si", 0.3333, 0.3333, 0.4558], ["Si", 0.5, 0.6667, 0.4558], ["Si", 0.5, 0.1667, 0.4558], ["Si", 0.6667, 0.5, 0.4558], ["Si", 0.8333, 0.8333, 0.4558], ["Si", 0.6667, 1.0, 0.4558], ["Si", 0.8333, 0.3333, 0.4558], ["Si", 0.0, 0.6667, 0.4558], ["Si", 0.0, 0.1667, 0.4558], ["C", 0.1667, 0.6667, 0.4429], ["C", 0.3333, 0.0, 0.4429], ["C", 0.1667, 0.1667, 0.4429], ["C", 0.3333, 0.5, 0.4429], ["C", 0.5, 0.8333, 0.4429], ["C", 0.5, 0.3333, 0.4429], ["C", 0.6667, 0.6667, 0.4429], ["C", 0.8333, 0.0, 0.4429], ["C", 0.6667, 0.1667, 0.4429], ["C", 0.8333, 0.5, 0.4429], ["C", 0.0, 0.8333, 0.4429], ["C", 0.0, 0.3333, 0.4429], ["Si", 0.1667, 0.6667, 0.4045], ["Si", 0.3333, 0.0, 0.4045], ["Si", 0.1667, 0.1667, 0.4045], ["Si", 0.3333, 0.5, 0.4045], ["Si", 0.5, 0.8333, 0.4045], ["Si", 0.5, 0.3333, 0.4045], ["Si", 0.6667, 0.6667, 0.4045], ["Si", 0.8333, 0.0, 0.4045], ["Si", 0.6667, 0.1667, 0.4045], ["Si", 0.8333, 0.5, 0.4045], ["Si", 0.0, 0.8333, 0.4045], ["Si", 0.0, 0.3333, 0.4045], ["C", 1.0, 0.5, 0.3918], ["C", 0.1667, 0.8333, 0.3918], ["C", 0.0, 0.0, 0.3918], ["C", 0.1667, 0.3333, 0.3918], ["C", 0.3333, 0.6667, 0.3918], ["C", 0.3333, 0.1667, 0.3918], ["C", 0.5, 0.5, 0.3918], ["C", 0.6667, 0.8333, 0.3918], ["C", 0.5, 1.0, 0.3918], ["C", 0.6667, 0.3333, 0.3918], ["C", 0.8333, 0.6667, 0.3918], ["C", 0.8333, 0.1667, 0.3918], ["Si", 1.0, 0.5, 0.3532], ["Si", 0.1667, 0.8333, 0.3532], ["Si", 0.0, 0.0, 0.3532], ["Si", 0.1667, 0.3333, 0.3532], ["Si", 0.3333, 0.6667, 0.3532], ["Si", 0.3333, 0.1667, 0.3532], ["Si", 0.5, 0.5, 0.3532], ["Si", 0.6667, 0.8333, 0.3532], ["Si", 0.5, 1.0, 0.3532], ["Si", 0.6667, 0.3333, 0.3532], ["Si", 0.8333, 0.6667, 0.3532], ["Si", 0.8333, 0.1667, 0.3532], ["C", 0.1667, 0.6667, 0.3403], ["C", 0.3333, 0.0, 0.3403], ["C", 0.1667, 0.1667, 0.3403], ["C", 0.3333, 0.5, 0.3403], ["C", 0.5, 0.8333, 0.3403], ["C", 0.5, 0.3333, 0.3403], ["C", 0.6667, 0.6667, 0.3403], ["C", 0.8333, 0.0, 0.3403], ["C", 0.6667, 0.1667, 0.3403], ["C", 0.8333, 0.5, 0.3403], ["C", 0.0, 0.8333, 0.3403], ["C", 0.0, 0.3333, 0.3403], ["H", 0.1667, 0.6667, 0.3185], ["H", 0.3333, 0.0, 0.3185], ["H", 0.1667, 0.1667, 0.3185], ["H", 0.3333, 0.5, 0.3185], ["H", 0.5, 0.8333, 0.3185], ["H", 0.5, 0.3333, 0.3185], ["H", 0.6667, 0.6667, 0.3185], ["H", 0.8333, 0.0, 0.3185], ["H", 0.6667, 0.1667, 0.3185], ["H", 0.8333, 0.5, 0.3185], ["H", 0.0, 0.8333, 0.3185], ["H", 0.0, 0.3333, 0.3185], ["Si", 0.9989, 0.5061, 0.9987], ["Si", 0.1674, 0.8368, 0.9998], ["Si", 0.9964, 0.0057, 0.9983], ["Si", 0.1657, 0.3377, 0.9984], ["Si", 0.334, 0.6666, 0.9994], ["Si", 0.3324, 0.1681, 0.9989], ["Si", 0.4977, 0.5005, 0.0006], ["Si", 0.664, 0.833, 0.0007], ["Si", 0.5048, 0.0067, 0.9991], ["Si", 0.6667, 0.3355, 0.0004], ["Si", 0.8329, 0.6689, 0.0008], ["Si", 0.8325, 0.169, 0.0], ["C", 0.1678, 0.6693, 0.0122], ["C", 0.3348, 0.0026, 0.0118], ["C", 0.165, 0.1693, 0.0113], ["C", 0.3319, 0.5005, 0.0129], ["C", 0.4987, 0.8357, 0.012], ["C", 0.4992, 0.3345, 0.0129], ["C", 0.6653, 0.6668, 0.0131], ["C", 0.831, 0.0014, 0.0129], ["C", 0.6681, 0.1704, 0.0133], ["C", 0.8327, 0.5027, 0.0128], ["C", 0.9999, 0.8386, 0.0122], ["C", 0.0, 0.3379, 0.0119], ["Si", 0.1669, 0.6669, 0.0509], ["Si", 0.3338, 0.0006, 0.0508], ["Si", 0.1662, 0.1671, 0.0505], ["Si", 0.3326, 0.4996, 0.0512], ["Si", 0.4996, 0.8339, 0.0509], ["Si", 0.4997, 0.3333, 0.0512], ["Si", 0.6664, 0.6664, 0.0515], ["Si", 0.8332, 0.0003, 0.0512], ["Si", 0.6669, 0.1673, 0.0514], ["Si", 0.8333, 0.5003, 0.0513], ["Si", 0.0001, 0.8348, 0.051], ["Si", 0.0003, 0.3345, 0.0507], ["C", 0.1667, 0.5, 0.064], ["C", 0.3333, 0.8333, 0.064], ["C", 0.1667, 1.0, 0.064], ["C", 0.3333, 0.3333, 0.064], ["C", 0.5, 0.6667, 0.064], ["C", 0.5, 0.1667, 0.064], ["C", 0.6667, 0.5, 0.064], ["C", 0.8333, 0.8333, 0.064], ["C", 0.6667, 1.0, 0.064], ["C", 0.8333, 0.3333, 0.064], ["C", 0.0, 0.6667, 0.064], ["C", 0.0, 0.1667, 0.064], ["Si", 0.1667, 0.5, 0.1026], ["Si", 0.3333, 0.8333, 0.1026], ["Si", 0.1667, 1.0, 0.1026], ["Si", 0.3333, 0.3333, 0.1026], ["Si", 0.5, 0.6667, 0.1026], ["Si", 0.5, 0.1667, 0.1026], ["Si", 0.6667, 0.5, 0.1026], ["Si", 0.8333, 0.8333, 0.1026], ["Si", 0.6667, 1.0, 0.1026], ["Si", 0.8333, 0.3333, 0.1026], ["Si", 0.0, 0.6667, 0.1026], ["Si", 0.0, 0.1667, 0.1026], ["C", 0.1667, 0.6667, 0.1155], ["C", 0.3333, 0.0, 0.1155], ["C", 0.1667, 0.1667, 0.1155], ["C", 0.3333, 0.5, 0.1155], ["C", 0.5, 0.8333, 0.1155], ["C", 0.5, 0.3333, 0.1155], ["C", 0.6667, 0.6667, 0.1155], ["C", 0.8333, 0.0, 0.1155], ["C", 0.6667, 0.1667, 0.1155], ["C", 0.8333, 0.5, 0.1155], ["C", 0.0, 0.8333, 0.1155], ["C", 0.0, 0.3333, 0.1155], ["Si", 0.1667, 0.6667, 0.1539], ["Si", 0.3333, 0.0, 0.1539], ["Si", 0.1667, 0.1667, 0.1539], ["Si", 0.3333, 0.5, 0.1539], ["Si", 0.5, 0.8333, 0.1539], ["Si", 0.5, 0.3333, 0.1539], ["Si", 0.6667, 0.6667, 0.1539], ["Si", 0.8333, 0.0, 0.1539], ["Si", 0.6667, 0.1667, 0.1539], ["Si", 0.8333, 0.5, 0.1539], ["Si", 0.0, 0.8333, 0.1539], ["Si", 0.0, 0.3333, 0.1539], ["C", 1.0, 0.5, 0.1666], ["C", 0.1667, 0.8333, 0.1666], ["C", 0.0, 0.0, 0.1666], ["C", 0.1667, 0.3333, 0.1666], ["C", 0.3333, 0.6667, 0.1666], ["C", 0.3333, 0.1667, 0.1666], ["C", 0.5, 0.5, 0.1666], ["C", 0.6667, 0.8333, 0.1666], ["C", 0.5, 1.0, 0.1666], ["C", 0.6667, 0.3333, 0.1666], ["C", 0.8333, 0.6667, 0.1666], ["C", 0.8333, 0.1667, 0.1666], ["Si", 1.0, 0.5, 0.2052], ["Si", 0.1667, 0.8333, 0.2052], ["Si", 0.0, 0.0, 0.2052], ["Si", 0.1667, 0.3333, 0.2052], ["Si", 0.3333, 0.6667, 0.2052], ["Si", 0.3333, 0.1667, 0.2052], ["Si", 0.5, 0.5, 0.2052], ["Si", 0.6667, 0.8333, 0.2052], ["Si", 0.5, 1.0, 0.2052], ["Si", 0.6667, 0.3333, 0.2052], ["Si", 0.8333, 0.6667, 0.2052], ["Si", 0.8333, 0.1667, 0.2052], ["C", 0.1667, 0.6667, 0.2181], ["C", 0.3333, 0.0, 0.2181], ["C", 0.1667, 0.1667, 0.2181], ["C", 0.3333, 0.5, 0.2181], ["C", 0.5, 0.8333, 0.2181], ["C", 0.5, 0.3333, 0.2181], ["C", 0.6667, 0.6667, 0.2181], ["C", 0.8333, 0.0, 0.2181], ["C", 0.6667, 0.1667, 0.2181], ["C", 0.8333, 0.5, 0.2181], ["C", 0.0, 0.8333, 0.2181], ["C", 0.0, 0.3333, 0.2181], ["H", 0.1667, 0.6667, 0.2399], ["H", 0.3333, 0.0, 0.2399], ["H", 0.1667, 0.1667, 0.2399], ["H", 0.3333, 0.5, 0.2399], ["H", 0.5, 0.8333, 0.2399], ["H", 0.5, 0.3333, 0.2399], ["H", 0.6667, 0.6667, 0.2399], ["H", 0.8333, 0.0, 0.2399], ["H", 0.6667, 0.1667, 0.2399], ["H", 0.8333, 0.5, 0.2399], ["H", 0.0, 0.8333, 0.2399], ["H", 0.0, 0.3333, 0.2399], ["O", 0.3237, 0.7985, 0.88], ["O", 0.0515, 0.7443, 0.8177], ["O", 0.64, 0.3334, 0.5924], ["O", 0.8266, 0.8363, 0.6337], ["Ti", 0.0294, 0.6921, 0.9442], ["O", 0.5126, 0.5149, 0.591], ["O", 0.2275, 0.0454, 0.7974], ["O", 0.9365, 0.6729, 0.6438], ["Nb", 0.4854, 0.3173, 0.9445], ["Nb", 0.4961, 0.3376, 0.6174], ["Ti", 0.9933, 0.7209, 0.8541], ["O", 0.5651, 0.0208, 0.8629], ["O", 0.5299, 0.7072, 0.6379], ["Nb", 0.5482, 0.9866, 0.8261], ["Nb", 0.535, 0.054, 0.6303], ["O", 0.9934, 0.5304, 0.9658], ["N", 0.9021, 0.3011, 0.6851], ["O", 0.6618, 0.7043, 0.6808], ["O", 0.0802, 0.8936, 0.8715], ["O", 0.0845, 0.272, 0.7171], ["O", 0.4056, 0.8393, 0.7518], ["O", 0.6653, 0.8148, 0.9675], ["O", 0.4802, 0.8171, 0.6983], ["O", 0.0202, 0.8306, 0.7567], ["Nb", 0.7906, 0.6388, 0.6707], ["O", 0.2735, 0.545, 0.8571], ["O", 0.601, 0.9889, 0.9165], ["O", 0.9529, 0.7944, 0.9211], ["O", 0.0093, 0.5005, 0.5922], ["O", 0.8175, 0.705, 0.8526], ["O", 0.8392, 0.679, 0.9668], ["O", 0.0304, 0.5801, 0.8685], ["Nb", 0.9455, 0.9385, 0.8902], ["O", 0.5894, 0.1154, 0.6997], ["O", 0.5695, 0.771, 0.8592], ["N", 0.0164, 0.1538, 0.648], ["O", 0.8493, 0.1541, 0.5927], ["N", 0.1623, 0.3471, 0.9626], ["O", 0.0844, 0.0531, 0.6961], ["Nb", 0.4844, 0.54, 0.7764], ["O", 0.8589, 0.9657, 0.8604], ["Nb", 0.2494, 0.1597, 0.6551], ["Nb", 0.0798, 0.9021, 0.7186], ["N", 0.2396, 0.8952, 0.7101], ["O", 0.8922, 0.8853, 0.8068], ["O", 0.353, 0.2063, 0.5901], ["O", 0.6237, 0.6846, 0.7604], ["N", 0.4259, 0.1629, 0.6406], ["O", 0.5788, 0.6472, 0.816], ["O", 0.3267, 0.6642, 0.5917], ["O", 0.1589, 0.8312, 0.9665], ["O", 0.3719, 0.4384, 0.7425], ["O", 0.6946, 0.2374, 0.6439], ["Nb", 0.4291, 0.9386, 0.7226], ["O", 0.4006, 0.4006, 0.9209], ["O", 0.3298, 0.5465, 0.7966], ["O", 0.1355, 0.8231, 0.5926], ["Nb", 0.4118, 0.1605, 0.7778], ["O", 0.6721, 0.8329, 0.5905], ["Nb", 0.5991, 0.8386, 0.6698], ["Ti", 0.7381, 0.8136, 0.8341], ["O", 0.155, 0.4304, 0.9138], ["N", 0.8343, 0.1729, 0.9651], ["O", 0.1299, 0.9706, 0.6403], ["O", 0.6993, 0.9996, 0.6383], ["O", 0.2322, 0.1243, 0.7462], ["O", 0.6622, 0.3343, 0.9667], ["Nb", 0.1703, 0.5038, 0.6106], ["O", 0.698, 0.961, 0.8168], ["N", 0.9725, 0.0128, 0.9627], ["O", 0.7613, 0.8603, 0.9115], ["O", 0.8317, 0.6878, 0.5922], ["O", 0.5182, 0.1202, 0.8042], ["Nb", 0.1877, 0.5904, 0.8881], ["O", 0.8575, 0.2506, 0.9183], ["O", 0.4781, 0.1185, 0.7472], ["O", 0.7773, 0.9875, 0.6889], ["Nb", 0.5115, 0.8481, 0.889], ["O", 0.1648, 0.5091, 0.6454], ["Ti", 0.6441, 0.6829, 0.615], ["O", 0.9285, 0.7468, 0.6984], ["Nb", 0.7214, 0.2781, 0.6814], ["O", 0.4987, 0.0037, 0.5929], ["O", 0.4953, 0.3592, 0.7818], ["O", 0.3185, 0.3258, 0.6343], ["Nb", 0.9545, 0.1578, 0.6859], ["O", 0.4045, 0.6661, 0.9111], ["Nb", 0.9936, 0.2204, 0.9392], ["Ti", 0.001, 0.8165, 0.6183], ["O", 0.4436, 0.8992, 0.6513], ["O", 0.1307, 0.6697, 0.9186], ["Nb", 0.2553, 0.2714, 0.7229], ["O", 0.9912, 0.9947, 0.5925], ["O", 0.39, 0.8033, 0.8212], ["O", 0.5672, 0.2349, 0.9203], ["O", 0.1649, 0.3425, 0.5916], ["Nb", 0.047, 0.8772, 0.7936], ["Nb", 0.3259, 0.5078, 0.9391], ["Nb", 0.6724, 0.1561, 0.9385], ["O", 0.5319, 0.0303, 0.9663], ["Nb", 0.8286, 0.8391, 0.9466], ["O", 0.3403, 0.6483, 0.9662], ["Nb", 0.8793, 0.0395, 0.621], ["Ti", 0.4, 0.638, 0.8289], ["N", 0.3426, 0.1766, 0.964], ["O", 0.6366, 0.5191, 0.6364], ["O", 0.7211, 0.4581, 0.6869], ["O", 0.3393, 0.2657, 0.689], ["O", 0.0311, 0.1115, 0.9094], ["O", 0.489, 0.4941, 0.9667]]}, "structure_after_r2scan": {"lattice_angstrom": [[9.228, 5.328, 0.0], [-9.228, 5.328, 0.0], [0.0, 0.0, 49.077]], "sites_fractional": [["Si", 0.9981, 0.4989, 0.5585], ["Si", 0.1618, 0.8308, 0.5589], ["Si", 0.9988, 0.9971, 0.5583], ["Si", 0.166, 0.3327, 0.5583], ["Si", 0.3328, 0.6672, 0.5583], ["Si", 0.3349, 0.1718, 0.5583], ["Si", 0.5007, 0.5015, 0.5576], ["Si", 0.6673, 0.833, 0.5576], ["Si", 0.4993, 0.9995, 0.5596], ["Si", 0.663, 0.3326, 0.5594], ["Si", 0.8321, 0.6688, 0.5588], ["Si", 0.8353, 0.1637, 0.5595], ["C", 0.1656, 0.6664, 0.5458], ["C", 0.3322, 0.0002, 0.5472], ["C", 0.1651, 0.1657, 0.5461], ["C", 0.333, 0.5, 0.5457], ["C", 0.4996, 0.8341, 0.5462], ["C", 0.5008, 0.3352, 0.5448], ["C", 0.6662, 0.6667, 0.545], ["C", 0.8339, 0.9994, 0.5454], ["C", 0.6676, 0.1665, 0.5474], ["C", 0.8314, 0.4996, 0.5469], ["C", 0.9987, 0.8327, 0.5452], ["C", 0.9985, 0.3321, 0.546], ["Si", 0.1663, 0.6666, 0.5073], ["Si", 0.333, 0.9998, 0.5078], ["Si", 0.1661, 0.1663, 0.5073], ["Si", 0.3332, 0.4999, 0.5071], ["Si", 0.4997, 0.8334, 0.5073], ["Si", 0.5004, 0.3339, 0.5069], ["Si", 0.6667, 0.6665, 0.5069], ["Si", 0.8336, 1.0, 0.5071], ["Si", 0.667, 0.1667, 0.5078], ["Si", 0.8327, 0.4998, 0.5077], ["Si", 0.9996, 0.8331, 0.507], ["Si", 0.9994, 0.3328, 0.5074], ["C", 0.1667, 0.5, 0.4944], ["C", 0.3333, 0.8333, 0.4944], ["C", 0.1667, 1.0, 0.4944], ["C", 0.3333, 0.3333, 0.4944], ["C", 0.5, 0.6667, 0.4944], ["C", 0.5, 0.1667, 0.4944], ["C", 0.6667, 0.5, 0.4944], ["C", 0.8333, 0.8333, 0.4944], ["C", 0.6667, 1.0, 0.4944], ["C", 0.8333, 0.3333, 0.4944], ["C", 0.0, 0.6667, 0.4944], ["C", 0.0, 0.1667, 0.4944], ["Si", 0.1667, 0.5, 0.4558], ["Si", 0.3333, 0.8333, 0.4558], ["Si", 0.1667, 1.0, 0.4558], ["Si", 0.3333, 0.3333, 0.4558], ["Si", 0.5, 0.6667, 0.4558], ["Si", 0.5, 0.1667, 0.4558], ["Si", 0.6667, 0.5, 0.4558], ["Si", 0.8333, 0.8333, 0.4558], ["Si", 0.6667, 1.0, 0.4558], ["Si", 0.8333, 0.3333, 0.4558], ["Si", 0.0, 0.6667, 0.4558], ["Si", 0.0, 0.1667, 0.4558], ["C", 0.1667, 0.6667, 0.4429], ["C", 0.3333, 0.0, 0.4429], ["C", 0.1667, 0.1667, 0.4429], ["C", 0.3333, 0.5, 0.4429], ["C", 0.5, 0.8333, 0.4429], ["C", 0.5, 0.3333, 0.4429], ["C", 0.6667, 0.6667, 0.4429], ["C", 0.8333, 0.0, 0.4429], ["C", 0.6667, 0.1667, 0.4429], ["C", 0.8333, 0.5, 0.4429], ["C", 0.0, 0.8333, 0.4429], ["C", 0.0, 0.3333, 0.4429], ["Si", 0.1667, 0.6667, 0.4045], ["Si", 0.3333, 0.0, 0.4045], ["Si", 0.1667, 0.1667, 0.4045], ["Si", 0.3333, 0.5, 0.4045], ["Si", 0.5, 0.8333, 0.4045], ["Si", 0.5, 0.3333, 0.4045], ["Si", 0.6667, 0.6667, 0.4045], ["Si", 0.8333, 0.0, 0.4045], ["Si", 0.6667, 0.1667, 0.4045], ["Si", 0.8333, 0.5, 0.4045], ["Si", 0.0, 0.8333, 0.4045], ["Si", 0.0, 0.3333, 0.4045], ["C", 1.0, 0.5, 0.3918], ["C", 0.1667, 0.8333, 0.3918], ["C", 0.0, 0.0, 0.3918], ["C", 0.1667, 0.3333, 0.3918], ["C", 0.3333, 0.6667, 0.3918], ["C", 0.3333, 0.1667, 0.3918], ["C", 0.5, 0.5, 0.3918], ["C", 0.6667, 0.8333, 0.3918], ["C", 0.5, 1.0, 0.3918], ["C", 0.6667, 0.3333, 0.3918], ["C", 0.8333, 0.6667, 0.3918], ["C", 0.8333, 0.1667, 0.3918], ["Si", 1.0, 0.5, 0.3532], ["Si", 0.1667, 0.8333, 0.3532], ["Si", 0.0, 0.0, 0.3532], ["Si", 0.1667, 0.3333, 0.3532], ["Si", 0.3333, 0.6667, 0.3532], ["Si", 0.3333, 0.1667, 0.3532], ["Si", 0.5, 0.5, 0.3532], ["Si", 0.6667, 0.8333, 0.3532], ["Si", 0.5, 1.0, 0.3532], ["Si", 0.6667, 0.3333, 0.3532], ["Si", 0.8333, 0.6667, 0.3532], ["Si", 0.8333, 0.1667, 0.3532], ["C", 0.1667, 0.6667, 0.3403], ["C", 0.3333, 0.0, 0.3403], ["C", 0.1667, 0.1667, 0.3403], ["C", 0.3333, 0.5, 0.3403], ["C", 0.5, 0.8333, 0.3403], ["C", 0.5, 0.3333, 0.3403], ["C", 0.6667, 0.6667, 0.3403], ["C", 0.8333, 0.0, 0.3403], ["C", 0.6667, 0.1667, 0.3403], ["C", 0.8333, 0.5, 0.3403], ["C", 0.0, 0.8333, 0.3403], ["C", 0.0, 0.3333, 0.3403], ["H", 0.1667, 0.6667, 0.3185], ["H", 0.3333, 0.0, 0.3185], ["H", 0.1667, 0.1667, 0.3185], ["H", 0.3333, 0.5, 0.3185], ["H", 0.5, 0.8333, 0.3185], ["H", 0.5, 0.3333, 0.3185], ["H", 0.6667, 0.6667, 0.3185], ["H", 0.8333, 0.0, 0.3185], ["H", 0.6667, 0.1667, 0.3185], ["H", 0.8333, 0.5, 0.3185], ["H", 0.0, 0.8333, 0.3185], ["H", 0.0, 0.3333, 0.3185], ["Si", 0.9998, 0.5036, 0.9989], ["Si", 0.1693, 0.8334, 0.9999], ["Si", 0.9971, 0.001, 0.9988], ["Si", 0.1654, 0.3327, 0.9989], ["Si", 0.3344, 0.662, 0.9992], ["Si", 0.3336, 0.1643, 0.9994], ["Si", 0.4979, 0.4961, 0.0008], ["Si", 0.6653, 0.8302, 0.0006], ["Si", 0.5064, 0.0036, 0.9991], ["Si", 0.6675, 0.3344, 0.0007], ["Si", 0.8335, 0.6661, 0.001], ["Si", 0.8334, 0.1661, 0.0003], ["C", 0.1689, 0.6664, 0.0121], ["C", 0.336, 0.9992, 0.012], ["C", 0.1655, 0.1654, 0.0116], ["C", 0.3323, 0.4969, 0.013], ["C", 0.4995, 0.8324, 0.0117], ["C", 0.4995, 0.3316, 0.0133], ["C", 0.6656, 0.6639, 0.013], ["C", 0.8317, 0.9983, 0.013], ["C", 0.669, 0.1687, 0.0132], ["C", 0.834, 0.5008, 0.0129], ["C", 0.0014, 0.8352, 0.0121], ["C", 0.0005, 0.3356, 0.0119], ["Si", 0.1672, 0.6663, 0.0509], ["Si", 0.334, 0.9998, 0.0508], ["Si", 0.1662, 0.1663, 0.0507], ["Si", 0.3326, 0.4989, 0.0513], ["Si", 0.4996, 0.8332, 0.0508], ["Si", 0.4996, 0.3328, 0.0514], ["Si", 0.6663, 0.6658, 0.0515], ["Si", 0.8331, 0.9996, 0.0513], ["Si", 0.667, 0.167, 0.0513], ["Si", 0.8335, 0.5, 0.0513], ["Si", 0.0004, 0.8343, 0.051], ["Si", 0.0003, 0.3342, 0.0508], ["C", 0.1667, 0.5, 0.064], ["C", 0.3333, 0.8333, 0.064], ["C", 0.1667, 1.0, 0.064], ["C", 0.3333, 0.3333, 0.064], ["C", 0.5, 0.6667, 0.064], ["C", 0.5, 0.1667, 0.064], ["C", 0.6667, 0.5, 0.064], ["C", 0.8333, 0.8333, 0.064], ["C", 0.6667, 1.0, 0.064], ["C", 0.8333, 0.3333, 0.064], ["C", 0.0, 0.6667, 0.064], ["C", 0.0, 0.1667, 0.064], ["Si", 0.1667, 0.5, 0.1026], ["Si", 0.3333, 0.8333, 0.1026], ["Si", 0.1667, 1.0, 0.1026], ["Si", 0.3333, 0.3333, 0.1026], ["Si", 0.5, 0.6667, 0.1026], ["Si", 0.5, 0.1667, 0.1026], ["Si", 0.6667, 0.5, 0.1026], ["Si", 0.8333, 0.8333, 0.1026], ["Si", 0.6667, 1.0, 0.1026], ["Si", 0.8333, 0.3333, 0.1026], ["Si", 0.0, 0.6667, 0.1026], ["Si", 0.0, 0.1667, 0.1026], ["C", 0.1667, 0.6667, 0.1155], ["C", 0.3333, 0.0, 0.1155], ["C", 0.1667, 0.1667, 0.1155], ["C", 0.3333, 0.5, 0.1155], ["C", 0.5, 0.8333, 0.1155], ["C", 0.5, 0.3333, 0.1155], ["C", 0.6667, 0.6667, 0.1155], ["C", 0.8333, 0.0, 0.1155], ["C", 0.6667, 0.1667, 0.1155], ["C", 0.8333, 0.5, 0.1155], ["C", 0.0, 0.8333, 0.1155], ["C", 0.0, 0.3333, 0.1155], ["Si", 0.1667, 0.6667, 0.1539], ["Si", 0.3333, 0.0, 0.1539], ["Si", 0.1667, 0.1667, 0.1539], ["Si", 0.3333, 0.5, 0.1539], ["Si", 0.5, 0.8333, 0.1539], ["Si", 0.5, 0.3333, 0.1539], ["Si", 0.6667, 0.6667, 0.1539], ["Si", 0.8333, 0.0, 0.1539], ["Si", 0.6667, 0.1667, 0.1539], ["Si", 0.8333, 0.5, 0.1539], ["Si", 0.0, 0.8333, 0.1539], ["Si", 0.0, 0.3333, 0.1539], ["C", 1.0, 0.5, 0.1666], ["C", 0.1667, 0.8333, 0.1666], ["C", 0.0, 0.0, 0.1666], ["C", 0.1667, 0.3333, 0.1666], ["C", 0.3333, 0.6667, 0.1666], ["C", 0.3333, 0.1667, 0.1666], ["C", 0.5, 0.5, 0.1666], ["C", 0.6667, 0.8333, 0.1666], ["C", 0.5, 1.0, 0.1666], ["C", 0.6667, 0.3333, 0.1666], ["C", 0.8333, 0.6667, 0.1666], ["C", 0.8333, 0.1667, 0.1666], ["Si", 1.0, 0.5, 0.2052], ["Si", 0.1667, 0.8333, 0.2052], ["Si", 0.0, 0.0, 0.2052], ["Si", 0.1667, 0.3333, 0.2052], ["Si", 0.3333, 0.6667, 0.2052], ["Si", 0.3333, 0.1667, 0.2052], ["Si", 0.5, 0.5, 0.2052], ["Si", 0.6667, 0.8333, 0.2052], ["Si", 0.5, 1.0, 0.2052], ["Si", 0.6667, 0.3333, 0.2052], ["Si", 0.8333, 0.6667, 0.2052], ["Si", 0.8333, 0.1667, 0.2052], ["C", 0.1667, 0.6667, 0.2181], ["C", 0.3333, 0.0, 0.2181], ["C", 0.1667, 0.1667, 0.2181], ["C", 0.3333, 0.5, 0.2181], ["C", 0.5, 0.8333, 0.2181], ["C", 0.5, 0.3333, 0.2181], ["C", 0.6667, 0.6667, 0.2181], ["C", 0.8333, 0.0, 0.2181], ["C", 0.6667, 0.1667, 0.2181], ["C", 0.8333, 0.5, 0.2181], ["C", 0.0, 0.8333, 0.2181], ["C", 0.0, 0.3333, 0.2181], ["H", 0.1667, 0.6667, 0.2399], ["H", 0.3333, 0.0, 0.2399], ["H", 0.1667, 0.1667, 0.2399], ["H", 0.3333, 0.5, 0.2399], ["H", 0.5, 0.8333, 0.2399], ["H", 0.5, 0.3333, 0.2399], ["H", 0.6667, 0.6667, 0.2399], ["H", 0.8333, 0.0, 0.2399], ["H", 0.6667, 0.1667, 0.2399], ["H", 0.8333, 0.5, 0.2399], ["H", 0.0, 0.8333, 0.2399], ["H", 0.0, 0.3333, 0.2399], ["O", 0.369, 0.7804, 0.8799], ["O", 0.1001, 0.7427, 0.8123], ["O", 0.6395, 0.328, 0.5928], ["O", 0.8293, 0.8272, 0.6338], ["Ti", 0.0467, 0.6867, 0.9433], ["O", 0.5117, 0.5103, 0.5916], ["O", 0.2696, 0.0235, 0.7914], ["O", 0.9424, 0.6652, 0.6421], ["Nb", 0.4901, 0.3025, 0.9446], ["Nb", 0.4942, 0.3273, 0.6174], ["Ti", 0.0348, 0.7104, 0.8487], ["O", 0.6184, 0.9861, 0.8629], ["O", 0.5366, 0.7037, 0.639], ["Nb", 0.584, 0.9412, 0.826], ["Nb", 0.5467, 0.0438, 0.6307], ["O", 0.9975, 0.5271, 0.9657], ["N", 0.9187, 0.2907, 0.6889], ["O", 0.6649, 0.6938, 0.6813], ["O", 0.098, 0.8701, 0.8704], ["O", 0.1315, 0.2634, 0.7128], ["O", 0.4634, 0.9352, 0.7572], ["O", 0.6722, 0.8128, 0.9671], ["O", 0.505, 0.8312, 0.7017], ["O", 0.0281, 0.7629, 0.7528], ["Nb", 0.7934, 0.6285, 0.6676], ["O", 0.2945, 0.5136, 0.86], ["O", 0.6132, 0.9637, 0.9178], ["O", 0.9598, 0.7804, 0.9209], ["O", 0.0047, 0.4961, 0.5923], ["O", 0.8495, 0.6602, 0.8463], ["O", 0.8401, 0.6764, 0.9668], ["O", 0.068, 0.5752, 0.8655], ["Nb", 0.9643, 0.9123, 0.8898], ["O", 0.6033, 0.1249, 0.7013], ["O", 0.5937, 0.7262, 0.8588], ["N", 0.016, 0.1461, 0.647], ["O", 0.8485, 0.1488, 0.593], ["N", 0.1599, 0.3318, 0.963], ["O", 0.1058, 0.0328, 0.6912], ["Nb", 0.4929, 0.4716, 0.7812], ["O", 0.8705, 0.9148, 0.8588], ["Nb", 0.2642, 0.1377, 0.6576], ["Nb", 0.0825, 0.8723, 0.7171], ["N", 0.2524, 0.8779, 0.7093], ["O", 0.9199, 0.8471, 0.8028], ["O", 0.3502, 0.2026, 0.5908], ["O", 0.6117, 0.6146, 0.7617], ["N", 0.445, 0.157, 0.6406], ["O", 0.5975, 0.5941, 0.8177], ["O", 0.3256, 0.6605, 0.592], ["O", 0.1653, 0.8274, 0.9663], ["O", 0.361, 0.3518, 0.7511], ["O", 0.7168, 0.2264, 0.6442], ["Nb", 0.4489, 0.9593, 0.7208], ["O", 0.4004, 0.3802, 0.9214], ["O", 0.3434, 0.486, 0.8015], ["O", 0.1363, 0.8169, 0.592], ["Nb", 0.4576, 0.1159, 0.7776], ["O", 0.6735, 0.8302, 0.5908], ["Nb", 0.6125, 0.8327, 0.6713], ["Ti", 0.7616, 0.7636, 0.8315], ["O", 0.1693, 0.4264, 0.9141], ["N", 0.8397, 0.1655, 0.9653], ["O", 0.1393, 0.9639, 0.6386], ["O", 0.7025, 0.9852, 0.6391], ["O", 0.1353, 0.0352, 0.7439], ["O", 0.6646, 0.3394, 0.9672], ["Nb", 0.1662, 0.5003, 0.6103], ["O", 0.7233, 0.9068, 0.8138], ["N", 0.9727, 0.0011, 0.9625], ["O", 0.7599, 0.8299, 0.9092], ["O", 0.8302, 0.6837, 0.592], ["O", 0.5736, 0.081, 0.804], ["Nb", 0.2167, 0.5854, 0.888], ["O", 0.8626, 0.2255, 0.9172], ["O", 0.4332, 0.1383, 0.7404], ["O", 0.7958, 0.9791, 0.6885], ["Nb", 0.5593, 0.8224, 0.8896], ["O", 0.1599, 0.4995, 0.6451], ["Ti", 0.6454, 0.6782, 0.6146], ["O", 0.9286, 0.7339, 0.6954], ["Nb", 0.7446, 0.2764, 0.6807], ["O", 0.5, 0.9966, 0.5934], ["O", 0.5333, 0.3101, 0.7875], ["O", 0.323, 0.3075, 0.6383], ["Nb", 0.9771, 0.1505, 0.6854], ["O", 0.4344, 0.6496, 0.913], ["Nb", 0.996, 0.1996, 0.9401], ["Ti", 0.0042, 0.812, 0.617], ["O", 0.4518, 0.8966, 0.6533], ["O", 0.1509, 0.6675, 0.9176], ["Nb", 0.2644, 0.2114, 0.7249], ["O", 0.9923, 0.9872, 0.5923], ["O", 0.4161, 0.7618, 0.8218], ["O", 0.5691, 0.2123, 0.9208], ["O", 0.1656, 0.3404, 0.592], ["Nb", 0.0758, 0.8559, 0.7864], ["Nb", 0.3336, 0.4952, 0.9399], ["Nb", 0.6769, 0.1352, 0.9371], ["O", 0.5377, 0.0252, 0.9663], ["Nb", 0.8295, 0.8279, 0.9461], ["O", 0.3382, 0.6368, 0.9662], ["Nb", 0.8818, 0.0334, 0.62], ["Ti", 0.4208, 0.5956, 0.8317], ["N", 0.3463, 0.1695, 0.9646], ["O", 0.6386, 0.5133, 0.6363], ["O", 0.7419, 0.4538, 0.6846], ["O", 0.3673, 0.2282, 0.692], ["O", 0.0334, 0.0841, 0.9087], ["O", 0.4878, 0.4833, 0.9669]]}, "definitions": "The barrier for holes is the channel's valence edge less the insulator's, and that for electrons is the insulator's conduction edge less the channel's. By our own rule, the glass's valence edge passes over one filled level for every 20 anions, which in oxides usually puts it 0.2 to 0.7 eV under the highest, and with nitrogen can put it further. Its conduction edge passes over up to as many empty levels that are spread over fewer than ten atoms.", "run_times": ["r²SCAN and HSE06 on the channel's crystal (8 atoms): 8 s on 16 vCPUs (Intel Xeon).", "melt, quench and vibrations of the glass with PET-MAD, 6 runs (102 atoms): 1,437 to 2,042 s each on 4 vCPUs (AMD EPYC, Intel Xeon).", "r²SCAN relaxation of the glass in the DFT code, 6 runs (102 atoms): 473 to 756 s each on 16 vCPUs (AMD EPYC, Intel Xeon).", "levels of the glass in the DFT code, once with HSE06 and twice with dielectric-dependent PBE0, 6 runs (102 atoms): 294 to 626 s each on 16 vCPUs (AMD EPYC, Intel Xeon).", "melt and quench of the insulator on the channel with PET-MAD, 10 runs (278 atoms): 793 to 4,846 s each on 16 vCPUs (AMD EPYC, Intel Xeon).", "r²SCAN relaxation of the stack in the DFT code, 10 runs (374 atoms): 281 to 1,513 s each on 16 vCPUs (AMD EPYC, Intel Xeon)."]}